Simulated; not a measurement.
{"formula": "Zr3PdZn3", "space_group": "Imm2", "property": "electric field gradients and quadrupole couplings", "method": {"name": "r²SCAN", "program": "our DFT code", "known_error": "In our tests on 74 crystals, none a known magnet or with a U, 83 quadrupole couplings lay typically 10% from the measured ones, but small ones can be far off, and in four salts with nearly degenerate d orbitals Fe's Mössbauer splittings were mostly 1.6 to 3 times too large."}, "notes": ["The gradients are for atoms at rest. Vzz is the tensor's principal value of largest size. A coupling is the size of eQVzz/h, for the isotope's tabulated quadrupole moment Q (Stone, IAEA, INDC(NDS)-0833, 2021). A site's number counts its element's sites in the structure's order.", "The gradient at Pd is what is left of large parts that cancel. In our repeats of gradients over 0.3 × 10²¹ V/m² that passed our other checks, our DFT code's and VASP's sizes differed by over a quarter at 3 of 36 sites of Pd and 12 of 55 of Pt.", "The gradients are those of the magnetic state, whose order, uneven filling of the orbitals or slight distortion can give a site a gradient or an asymmetry that the structure's symmetry forbids. Where it makes a site's atoms differ, the largest is given. An NQR line leaves out the hyperfine field of that order, which would split it."], "caution": "Some of these results are doubtful; see the notes after them.", "structure": {"cell": {"a": 3.217, "b": 4.246, "c": 18.597}, "sites": [["Zr", "2a", 0, 0, 0], ["Zr", "2a", 0, 0, 0.3982], ["Zr", "2b", 0, 0.5, 0.1964], ["Pd", "2b", 0, 0.5, 0.6315], ["Zn", "2a", 0, 0, 0.554], ["Zn", "2a", 0, 0, 0.8392], ["Zn", "2b", 0, 0.5, 0.7675]], "relaxed_in": "r²SCAN", "starting_structure": "a calculated one from the Alexandria database"}, "values": {"sites": {"Zr1": {"Vzz_1e21_V_per_m2": 3.45, "asymmetry": 0.64, "isotope": "91Zr", "quadrupole_coupling_size_MHz": 14.7, "highest_NQR_line_MHz": 4.12}, "Zr2": {"Vzz_1e21_V_per_m2": -6.02, "asymmetry": 0.47, "isotope": "91Zr", "quadrupole_coupling_size_MHz": 25.6, "highest_NQR_line_MHz": 7.38}, "Zr3": {"Vzz_1e21_V_per_m2": 5.12, "asymmetry": 0.96, "isotope": "91Zr", "quadrupole_coupling_size_MHz": 21.8, "highest_NQR_line_MHz": 5.8}, "Pd": {"Vzz_1e21_V_per_m2": 11.0, "asymmetry": 0.43, "isotope": "105Pd", "quadrupole_coupling_size_MHz": 175, "highest_NQR_line_MHz": 50.9}, "Zn1": {"Vzz_1e21_V_per_m2": 8.13, "asymmetry": 0.12, "Vzz_axis": "along a", "isotope": "67Zn", "quadrupole_coupling_size_MHz": 24.0, "highest_NQR_line_MHz": 7.18}, "Zn2": {"Vzz_1e21_V_per_m2": 5.87, "asymmetry": 0.08, "Vzz_axis": "along a", "isotope": "67Zn", "quadrupole_coupling_size_MHz": 17.3, "highest_NQR_line_MHz": 5.19}, "Zn3": {"Vzz_1e21_V_per_m2": 5.9, "asymmetry": 0.65, "Vzz_axis": "along a", "isotope": "67Zn", "quadrupole_coupling_size_MHz": 17.4, "highest_NQR_line_MHz": 4.88}}}, "ground_state": {"method": "r²SCAN", "program": "our DFT code", "energy_above_hull_meV_per_atom": 79, "magnetic_order": "ferromagnetic"}, "notes_on_the_results": {"notes": ["At Zr1, Zr2, Zr3 and Pd, a coarser mesh of k-points may change the gradient by up to a quarter, or by 0.04 × 10²¹ V/m² where it is small.", "Where the asymmetry is near 1, Vzz's sign and axis say little.", "The remaining notes are on the crystal's structure and ground state.", "DFT often gives a metal weak moments that the real one lacks, so this one's may not be real."]}, "run_times": {"this_property": ["Our DFT code, r²SCAN single point with electric field gradients, 2 runs (7 atoms, spin-polarised): 2.5 min (1,600 k-points) and 4.0 min (3,125 k-points) on 16 vCPUs (AMD EPYC)."]}}